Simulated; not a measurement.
{"film": "amorphous InGaZnO₄ of low density (5.24 g/cm³)", "defect": "an oxygen vacancy", "method": "Plane-wave PAW DFT in VASP 6.6.1, with the potentials In_d, Ga_d_GW, Zn, O and H, at 450 eV, in a periodic amorphous cell of about 72 metal atoms, made self-consistent at the one k-point (¼, ¼, ¼). Each run begins with a rough one in PBEsol, which in a charged cell gives a BRMIX warning, as it starts from neutral atoms. Every run is a single point at a structure that r²SCAN relaxed in our DFT code, in a cell that a learned potential had quenched. A defect's structure is a minimum from a search about one site. It needn't be the lowest there, nor its charge the stable one. The cell has one defect for about 100 O, and a uniform background cancels any charge. Its O are matched to the perfect film's by the least movement, which also names any vacant site, and a distance from the defect is from the nearest of that site and its H. The O K edge is the absorption of X-rays by one O's 1s electron, in the dipole approximation, as the mean of three polarisations. The cell is made self-consistent, without spin, with a whole 1s electron or half of one taken from that O and from the cell, in the meta-GGA r²SCAN or LAK. With that density held, the empty levels are found at four special k-points. A line's energy is its level, plus the cost in total energy of the whole hole in the same functional, plus one constant for each method, which puts crystalline ZnO's highest peak at 537.6 eV, the median of seven published spectra, which span 1.1 eV. Lines are Gaussians, 1 eV wide at half height, and there are no vibrations or excitations of a second electron. Everything is for 528 to 548 eV. The edge is where the cross-section first reaches 0.25 Mb, the mean energy is weighted by it, and a peak is a maximum that stands out by 3% of the highest. An initial-state shift is the depth of r²SCAN's 1s level with no hole, less the mean in the perfect cell. For that, the levels of the half of the atoms that lie furthest from the defect are aligned with the perfect cell's. The O is the hydroxyl's, or at a vacancy the one within 4 Å whose level the vacancy changes most, up or down. It's compared with the O at the same site of the perfect film. A film's spectrum would be the mean over all its O. In, Ga and Zn count as bonded to O within 2.65, 2.35 and 2.5 Å, and to H within 2.45, 2.2 and 2.25, and H to O within 1.3.", "film's_making": "The film is modelled by 8 cubic, periodic and stoichiometric cells of 168 atoms, with no surface and no hydrogen of their own. A learned potential cooled each from a melt, at 10 K/ps from 1,900 to 700 K, in a swollen box that it then released, which left it less dense, with wider voids. r²SCAN relaxed the cells to zero pressure, though a cube keeps a shear stress of about 1 GPa, and aged them: it put a vacancy (neutral, and +2) or a proton at each O, or a hydride beside each metal atom, relaxed, undid that and relaxed again, and kept any form that was over 0.04 eV lower with no O–O or metal–metal bond. A wider search can still find lower ones. A sputtered or ALD film isn't made so, and its structure may differ.", "known_errors": "At three sites in r²SCAN with a whole hole, a 3×3×3 mesh in place of the four k-points changed the cross-section by 1% on average, and moved the edge and peaks by at most 0.1 eV, though a faint peak can come or go. No larger cell was tried, and no second code has repeated a spectrum.", "lab_check": "Six measured peaks of crystalline β-Ga₂O₃, In₂O₃ and Mg(OH)₂ were compared with our nearest ones. On the scale that we had fixed beforehand, from the highest peaks of ZnO and MgO, r²SCAN's with a whole hole were 1.0 eV off on average, or 30% of the peaks' spacing, which misses our bar of 15%. That matched different peaks of MgO, so after seeing the spectra we set the scale here on ZnO alone. On it the miss is 0.5 eV (15%) with a whole hole in either functional, which is no fresh test. Half a hole does as well on the oxides, but gives no separate first peak in the hydroxide. The heights weren't checked, and we found no measured spectrum of a film like these or of a defect.", "series": "O K edges: oxygen vacancies in amorphous InGaZnO₄ of low density (5.24 g/cm³)", "cell": {"name": "cell 7, site 142", "atoms_with_no_defect": "In24 Ga24 Zn24 O96", "side_Å": 13.43, "film's_density_g/cm³": 5.24}, "charge": "0", "metals_about_the_vacant_site_in_the_perfect_film": "Ga2Zn2", "atoms_within_4_Å_of_the_defect_or_described_below,_by_their_numbers_in_this_cell,_xyz_in_Å": "the vacant site: 0.00 0.00 0.00; Ga 41: 0.52 -0.81 1.15; Ga 37: 1.17 0.73 -0.82; Zn 59: -0.84 2.27 0.67; O 166: 0.45 2.47 -0.65; O 129: 0.41 0.09 2.79; O 86: -0.70 -2.19 1.67; O 106: -2.51 1.50 0.19; O 163: 1.16 0.40 -2.69; O 78: 1.98 -2.00 1.16; O 91: 3.02 0.49 -0.55; Zn 58: -2.24 -1.14 -2.11; O 136: -1.96 0.64 -2.65; O 138: -2.73 -2.07 -0.61; Zn 64: 3.34 -1.46 -0.11; Ga 44: -2.85 1.81 -1.58; O 92: -2.38 -0.05 3.02; O 156: 2.71 -2.03 -1.92; O 141: -1.51 2.79 2.39; Ga 43: -1.75 -1.77 3.12", "O": "atom 106", "is": "the most changed O within 4 Å", "neighbours_(and_how_many_O_each_metal_has)": "Ga at 1.83 Å (4 O), Zn at 1.90 Å (3 O), In at 2.08 Å (6 O)", "from_the_defect_Å": 2.93, "in_the_perfect_film": "Ga at 1.88 Å (4 O), Zn at 1.95 Å (4 O), In at 2.13 Å (6 O), Zn at 2.16 Å (4 O)", "moved_from_there_Å": 0.17, "initial-state_shift_in_r²SCAN_eV": -0.5, "of_which_the_change_from_the_perfect_film_eV": -0.4, "absorption_in_the_perfect_film": {"cross-section_in_Mb_at_every_0.5_eV_from_528_eV": {"r²SCAN, whole hole": "0.00 0.00 0.00 0.00 0.00 0.01 0.03 0.10 0.21 0.36 0.48 0.54 0.68 0.83 0.83 0.82 0.92 1.00 1.03 1.02 1.02 1.05 0.92 0.73 0.62 0.60 0.58 0.50 0.39 0.35 0.34 0.34 0.31 0.30 0.29 0.29 0.31 0.32 0.33 0.32 0.31", "r²SCAN, half a hole": "0.00 0.00 0.00 0.00 0.00 0.02 0.07 0.14 0.24 0.35 0.41 0.49 0.62 0.70 0.72 0.75 0.84 0.92 1.02 1.15 1.32 1.39 1.18 0.96 0.88 0.90 0.85 0.71 0.55 0.49 0.47 0.42 0.38 0.36 0.36 0.37 0.38 0.39 0.38 0.36 0.37", "LAK, whole hole": "0.00 0.00 0.00 0.00 0.00 0.01 0.04 0.11 0.22 0.35 0.45 0.53 0.68 0.81 0.84 0.87 0.92 0.96 0.98 0.98 0.99 0.99 0.82 0.65 0.59 0.60 0.57 0.47 0.38 0.34 0.34 0.33 0.31 0.30 0.28 0.29 0.31 0.33 0.32 0.30 0.30"}, "peaks_in_eV_(and_Mb)": {"r²SCAN, whole hole": "534.7 (0.84), 538.4 (1.05)", "r²SCAN, half a hole": "538.3 (1.40)", "LAK, whole hole": "538.3 (1.00), 546.6 (0.33)"}, "edge_eV": {"r²SCAN, whole hole": 532.15, "r²SCAN, half a hole": 532.03, "LAK, whole hole": 532.11}, "mean_energy_eV": {"r²SCAN, whole hole": 538.65, "r²SCAN, half a hole": 539.09, "LAK, whole hole": 538.62}}, "absorption_with_the_defect": {"cross-section_in_Mb_at_every_0.5_eV_from_528_eV": {"r²SCAN, whole hole": "0.00 0.00 0.00 0.00 0.00 0.03 0.09 0.20 0.33 0.50 0.62 0.70 0.82 0.84 0.71 0.62 0.62 0.66 0.76 0.91 1.00 0.93 0.77 0.66 0.61 0.60 0.60 0.54 0.45 0.41 0.39 0.37 0.36 0.34 0.32 0.33 0.33 0.33 0.32 0.31 0.33", "r²SCAN, half a hole": "0.00 0.00 0.00 0.00 0.02 0.06 0.14 0.23 0.32 0.44 0.55 0.69 0.79 0.80 0.71 0.63 0.60 0.65 0.79 1.02 1.19 1.14 0.96 0.84 0.83 0.86 0.83 0.69 0.58 0.54 0.50 0.46 0.43 0.41 0.42 0.41 0.40 0.38 0.36 0.37 0.40", "LAK, whole hole": "0.00 0.00 0.00 0.00 0.01 0.04 0.11 0.21 0.32 0.49 0.62 0.71 0.80 0.79 0.71 0.65 0.61 0.63 0.76 0.91 0.98 0.88 0.70 0.60 0.57 0.58 0.56 0.51 0.44 0.40 0.37 0.36 0.35 0.33 0.32 0.34 0.34 0.33 0.30 0.30 0.33"}, "peaks_in_eV_(and_Mb)": {"r²SCAN, whole hole": "534.3 (0.85), 538.0 (1.00)", "r²SCAN, half a hole": "534.3 (0.80), 538.1 (1.20), 540.6 (0.86)", "LAK, whole hole": "534.2 (0.81), 538.0 (0.98)"}, "edge_eV": {"r²SCAN, whole hole": 531.71, "r²SCAN, half a hole": 531.63, "LAK, whole hole": 531.71}, "mean_energy_eV": {"r²SCAN, whole hole": 538.64, "r²SCAN, half a hole": 539.01, "LAK, whole hole": 538.6}}, "change_from_the_perfect_film_eV": {"edge": {"r²SCAN, whole hole": -0.44, "r²SCAN, half a hole": -0.4, "LAK, whole hole": -0.41}, "mean energy": {"r²SCAN, whole hole": -0.01, "r²SCAN, half a hole": -0.08, "LAK, whole hole": -0.02}}, "run_times": ["r²SCAN ground state, with core levels and field gradients, in VASP, 2 runs (167 to 168 atoms): 525 to 939 s each on 16 vCPUs (AMD EPYC).", "r²SCAN single point with a core hole, and its absorption at that density, in VASP, 2 runs (167 to 168 atoms): 2,394 to 2,678 s each on 16 vCPUs (Intel Xeon).", "r²SCAN single point with half a core hole, and its absorption at that density, in VASP, 2 runs (167 to 168 atoms): 2,727 to 2,918 s each on 16 vCPUs (Intel Xeon).", "LAK single point with a core hole, and its absorption at that density, in VASP, 2 runs (167 to 168 atoms): 1,734 to 1,976 s each on 16 vCPUs (AMD EPYC).", "LAK ground state, with core levels and field gradients, in VASP, 2 runs (167 to 168 atoms): 810 to 1,042 s each on 16 vCPUs (AMD EPYC, Intel Xeon)."]}